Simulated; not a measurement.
{"formula": "AlTi4N3", "space_group": "P6_3/mmc", "property": "the elastic constants, and the bulk, shear and Young's moduli", "method": {"name": "small strains, starting from the crystal as relaxed in RPBE", "program": "our DFT code", "run_in": "RPBE", "as_run": ["Our DFT code strained the relaxed crystal, in RPBE."], "in_general": "The cell is strained slightly along each independent direction, its atoms are relaxed, and the elastic constants are read from the stresses, in the ground state's own method and magnetic order. The moduli are Hill's means for a dense polycrystal at 0 K. They say how a perfect crystal gives at first, and nothing of when it yields or breaks. Our DFT code, VASP or ABINIT gives the forces and stresses, and our own scripts fit the constants to them. Outside our DFT code they also relax the atoms, and they correct VASP's stress for its cutoff."}, "notes": ["Our DFT code strained the relaxed crystal, in RPBE."], "values": {"bulk_modulus_in_GPa": 188, "shear_modulus_in_GPa": 145, "Young's_modulus_in_GPa": 345}, "structure": {"cell": {"a": 3.012, "c": 23.63}, "sites": [["Al", "2c", "1/3", "2/3", 0.25], ["Ti", "4e", 0, 0, 0.1541], ["Ti", "4f", "1/3", "2/3", 0.0539], ["N", "2a", 0, 0, 0], ["N", "4f", "1/3", "2/3", 0.6054]], "relaxed_in": "RPBE", "starting_structure": "a measured one from the Crystallography Open Database"}, "notes_on_the_results": {"notes": ["Elastic constants in GPa (atoms relaxed under strains of about 2%, x along a and y in the plane of a and b): C₁₁ = 387, C₁₂ = 94.1, C₁₃ = 95.0, C₃₃ = 350, C₄₄ = 149.", "A polycrystal, by Hill's mean: bulk modulus 188 GPa, shear modulus 145 GPa, Young's modulus 345 GPa, Poisson's ratio 0.19."]}, "run_times": {"this_calculation": ["Our DFT code, RPBE relaxation in a fixed cell for the elastic constants, 4 runs (16 atoms, 1,452 k-points, 5 steps): 27 to 99 s each on 16 vCPUs (AMD EPYC), summing to 4.0 min."]}}